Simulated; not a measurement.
{"molecule": "TiH", "what": "How titanium monohydride ionises, takes up an electron and breaks into ions, in the gas", "formula": "HTi", "about": "Each species is calculated as one molecule in vacuum, in its lowest form found. Molecules are chosen to fill series, and some have never been made.", "series": ["The ions of MH, in the gas", "The ions of TiX, in the gas", "The ions of TiHₙ, in the gas", "The ions of TiHFₙ, in the gas", "The ions of TiHClₙ, in the gas", "Ions by the loss of H from MH, in the gas", "Ions by the loss of X from TiX, in the gas", "Ions by the loss of H from TiHₙ, in the gas", "Ions by the loss of H from TiHFₙ, in the gas", "Ions by the loss of H from TiHClₙ, in the gas"], "method": {"program": "PySCF 2.15.1, with density fitting. Our own code converges most of its orbitals, by direct minimisation, moves the atoms, and does some of its sums in a faster order.", "structures": "Relaxed in ωB97X-D3(BJ) and def2-TZVP (def2-SVP on C and H past 12 atoms), with core potentials beyond Kr, and with diffuse s and p functions for an anion. Differences of its forces gave the harmonic vibrations. Hirshfeld's charges and spins rest on spherical, spin-restricted Hartree–Fock atoms in their ground configurations, with fractional fillings.", "search": "A neutral's shapes, conformers and spins were searched with the learned potential OrbMol-v2, and then with DFT. Each ion was relaxed in its likely spins, first in def2-SVP, from the neutral's structure, from forms that the potential proposed and, with up to 8 atoms, from stretched and bent ones. It's the lowest form that any start reached, even if its bonds changed. Other isomers weren't searched for, and may lie lower.", "energies": "Differences of single points on those structures, with all electrons and scalar relativity (X2C), in x2c-TZVPPall with diffuse s, p and d functions (on H, x2c-TZVPall with a diffuse s). Each electronic state is the lowest found in ωB97X-D3(BJ), and the other methods start from it. Open shells are unrestricted, and so is a singlet where that was found to lower it. The main method is ωB97M-V, whose VV10 term is added after convergence, and B2GP-PLYP is a double hybrid. Each species has the spin that is lowest in ωB97M-V, unless all three other functionals put another lower. PBE0, and r²SCAN more so, tend to spread a hole or an extra electron too widely, which makes such ions too stable. An anion counts only if it holds its electron, in ωB97M-V and at its own structure, since the energy of one that doesn't depends on the basis.", "CCSD(T)": "On BHandHLYP's determinant of the same state, in x2c-QZVPPall with diffuse s to f functions (on H, x2c-TZVPPall with diffuse s and p). The empty orbitals are cut to the natural ones with fillings over about 10⁻⁴, and MP2 adds the rest. The valence is correlated, with the outer core of groups 1 to 12 and the filled d shell of groups 13 and 14. It isn't extrapolated to a complete basis.", "shared_terms": "Every method's value includes the same spin–orbit shift, from two-component X2C with Boettger's screening, in a split-valence basis, with 30% exact and 70% non-collinear Slater exchange, whose spin part is scaled where a transition metal's spin would otherwise change. In tests that scaling itself lowered a state by up to 0.14 eV (2% of an ionisation energy), and which states had it isn't recorded. The shift can also miss much of a degenerate level's lowering, which matters most in small radicals of heavy metals. Adiabatic values and thresholds are for 0 K, with the same unscaled zero-point energies. Vertical ones have none. An affinity is positive where the anion lies below the neutral.", "neutrals_whose_search_was_refined_in_PBE0-D3(BJ)_in_dft": ["TiH"]}, "checks_against_measurements": ["On 24 measured vertical ionisation energies of transition metals' compounds (d⁰ and d¹⁰ halides and oxides, metallocenes and two carbonyls), ωB97M-V is off by a mean of 0.22 eV (2.3%), which passes the limit of 5% that was set beforehand, as do its trends. It had no case like this one, so this counts as unchecked.", "On 23 measured adiabatic ionisation energies of transition metals' compounds (small oxides, carbonyls, Cp compounds and three monofluorides), ωB97M-V is off by a mean of 0.22 eV (2.9%), which passes the limit of 5% that was set beforehand, as do its trends. It had no case like this one, so this counts as unchecked.", "On 36 measured adiabatic electron affinities of transition metals' compounds (mostly oxides and carbonyls, with only two halides), ωB97M-V is off by a mean of 0.20 eV (9.8%), which passes the limit of 12% that was set beforehand, as do its trends. Its mean signed error is -5.6%, and its largest is 0.82 eV. Its differences between related molecules are 32% off, and 71 of the 72 that are clearly not zero have the right sign. The other methods' mean errors are PBE0-D3(BJ) 9.5% on 36, r²SCAN-D4 10.7% on 36, B2GP-PLYP-D3(BJ) 18.5% on 36, CCSD(T) 4.9% on 30.", "On 14 measured vertical detachment energies (two thirds of them of metal halides' closed-shell anions), ωB97M-V is off by a mean of 0.13 eV (2.7%), but that is too few to judge. It gave no value for 1 more. Its mean signed error is -2.0%, and its largest is 0.22 eV. Its differences between related molecules are 17% off, and 5 of the 5 that are clearly not zero have the right sign. The other methods' mean errors are PBE0-D3(BJ) 11.1% on 14, r²SCAN-D4 15.0% on 14, B2GP-PLYP-D3(BJ) 5.4% on 14, CCSD(T) 1.2% on 14.", "On 16 measured thresholds of dissociative ionisation (of halomethanes, three hydrides and three carbonyls), ωB97M-V is off by a mean of 0.25 eV (2.1%), which passes the limit of 3% that was set beforehand, as do its trends. It had no case like this one, so this counts as unchecked.", "Vertical affinities and the other thresholds have no check of their own."], "check_of_the_search": "120 of these molecules, of up to 25 atoms, were drawn at random and calculated again from other starts, with twice the search. Of 63 main-group ones, 59 kept their ionisation energies and adiabatic affinity within 0.05 eV (about 0.5% of an ionisation energy), and in 1 a value changed by over 0.2 eV or only one search found the ion. Of 57 with a transition metal, 54 kept their ionisation energies and adiabatic affinity within 0.05 eV (about 0.5% of an ionisation energy), and in none a value changed by over 0.2 eV or only one search found the ion.", "check_in_a_second_code": "Psi4 1.11 repeated ωB97M-V's single points for 56 small molecules drawn at random, from its own first guess and with no search for the electronic state. Of 99 adiabatic ionisation energies and affinities, 88 agree within 0.02 eV (about 0.2% of an ionisation energy, or 1% of an affinity), and 9 differ by over 0.1 eV. In 8 of those Psi4's total energies are the higher, as they would be if it stopped in a higher state. The median difference is 0.3 meV. ", "doubts": ["Some of these results are doubtful; see the notes after them."], "ionisation": {"vertical_ionisation_energy": {"eV": {"ωB97M-V": 6.52, "PBE0-D3(BJ)": 6.71, "r²SCAN-D4": 6.87, "B2GP-PLYP-D3(BJ)": 6.53, "CCSD(T)": 6.57}, "agreement": "They agree on its sign, and span 0.35 eV (5% of ωB97M-V's).", "of_which_eV": {"spin–orbit": 0.0}}, "adiabatic_ionisation_energy": {"eV": {"ωB97M-V": 6.5, "PBE0-D3(BJ)": 6.7, "r²SCAN-D4": 6.85, "B2GP-PLYP-D3(BJ)": 6.52, "CCSD(T)": 6.56}, "agreement": "They agree on its sign, and span 0.35 eV (5% of ωB97M-V's).", "of_which_eV": {"zero-point": 0.02, "spin–orbit": 0.0}}, "the_ion's_relaxation_from_the_neutral's_structure_in_ωB97M-V_eV": -0.03, "the_orbital_that_is_emptied_in_ωB97M-V": {"percent_on": {"Ti 4s": 70, "Ti 3d": 22, "beyond the free atoms' filled and partly filled shells": 6}, "rms_radius_Å": 1.9, "without_that_electron_it_is_a": "triplet"}}, "attachment": {"vertical_electron_affinity": {"eV": {"ωB97M-V": 0.65, "PBE0-D3(BJ)": 0.55, "r²SCAN-D4": 0.53, "B2GP-PLYP-D3(BJ)": 0.6, "CCSD(T)": 0.8}, "agreement": "They agree on its sign, and span 0.27 eV (42% of ωB97M-V's).", "of_which_eV": {"spin–orbit": 0.0}}, "adiabatic_electron_affinity": {"eV": {"ωB97M-V": 0.67, "PBE0-D3(BJ)": 0.57, "r²SCAN-D4": 0.54, "B2GP-PLYP-D3(BJ)": 0.63, "CCSD(T)": 0.83}, "agreement": "They agree on its sign, and span 0.29 eV (43% of ωB97M-V's).", "of_which_eV": {"zero-point": 0.01, "spin–orbit": 0.0}}, "anion's_vertical_detachment_energy": {"eV": {"ωB97M-V": 0.71, "PBE0-D3(BJ)": 0.6, "r²SCAN-D4": 0.58, "B2GP-PLYP-D3(BJ)": 0.67, "CCSD(T)": 0.86}, "agreement": "They agree on its sign, and span 0.28 eV (39% of ωB97M-V's).", "of_which_eV": {"spin–orbit": 0.0}}, "the_ion's_relaxation_from_the_neutral's_structure_in_ωB97M-V_eV": -0.01, "the_extra_electron's_orbital_in_the_relaxed_anion_in_ωB97M-V": {"percent_on": {"Ti 4s": 63, "H 1s": 9, "Ti 3d": 6, "beyond the free atoms' filled and partly filled shells": 22}, "rms_radius_Å": 2.8, "without_that_electron_it_is_a": "quartet"}}, "breaking": {"a_threshold_is": "The least energy that an electron has to bring, for two parts at rest in their lowest forms. An ion can appear later than that, since no barrier or rate of breaking is calculated, and attachment happens only at the molecule's resonances, which aren't calculated either. A negative threshold means that the step gives out energy. To break a bond into neutrals or an ion pair, an electron usually has to excite the molecule first, which can take several eV more than the energy given. Only the breaks that are listed were calculated, and another, such as one within a ligand or the loss of H2 or HX, may need less.", "breaks": [{"parts": [{"species": "Ti", "name": "titanium atom", "spins": {"Ti": "triplet", "Ti⁺": "quartet", "Ti⁻": "quartet"}, "in_ωB97M-V_eV": {"adiabatic ionisation energy": 6.6, "adiabatic electron affinity": 0.06}}, {"species": "H", "name": "hydrogen atom", "spins": {"H": "doublet", "H⁺": "singlet", "H⁻": "singlet"}, "in_ωB97M-V_eV": {"adiabatic ionisation energy": 13.45, "adiabatic electron affinity": 0.76}}], "thresholds": [{"bond dissociation energy at 0 K": "TiH → Ti + H", "eV": {"ωB97M-V": 2.27, "PBE0-D3(BJ)": 2.56, "r²SCAN-D4": 2.99, "B2GP-PLYP-D3(BJ)": 2.1, "CCSD(T)": 2.11}, "agreement": "They agree on its sign, and span 0.89 eV (39% of ωB97M-V's).", "of_which_eV": {"zero-point": -0.09, "spin–orbit": 0.0}}, {"dissociative ionisation": "e⁻ + TiH → Ti⁺ + H + 2 e⁻", "eV": {"ωB97M-V": 8.87, "PBE0-D3(BJ)": 8.97, "r²SCAN-D4": 9.1, "B2GP-PLYP-D3(BJ)": 8.92, "CCSD(T)": 9.19}, "agreement": "They agree on its sign, and span 0.32 eV (4% of ωB97M-V's).", "of_which_eV": {"zero-point": -0.09, "spin–orbit": 0.0}, "dissociation_energy_of_TiH⁺_into_these_in_ωB97M-V_eV": 2.37}, {"dissociative ionisation": "e⁻ + TiH → Ti + H⁺ + 2 e⁻", "eV": {"ωB97M-V": 15.72, "PBE0-D3(BJ)": 16.19, "r²SCAN-D4": 16.59, "B2GP-PLYP-D3(BJ)": 15.68, "CCSD(T)": 15.71}, "agreement": "They agree on its sign, and span 0.91 eV (6% of ωB97M-V's).", "of_which_eV": {"zero-point": -0.09, "spin–orbit": 0.0}, "dissociation_energy_of_TiH⁺_into_these_in_ωB97M-V_eV": 9.22}, {"dissociative attachment": "e⁻ + TiH → Ti⁻ + H", "eV": {"ωB97M-V": 2.21, "PBE0-D3(BJ)": 2.17, "r²SCAN-D4": 2.16, "B2GP-PLYP-D3(BJ)": 2.21, "CCSD(T)": 2.2}, "agreement": "They agree on its sign, and span 0.05 eV (2% of ωB97M-V's).", "of_which_eV": {"zero-point": -0.09, "spin–orbit": 0.0}, "dissociation_energy_of_TiH⁻_into_these_in_ωB97M-V_eV": 2.88}, {"dissociative attachment": "e⁻ + TiH → Ti + H⁻", "eV": {"ωB97M-V": 1.51, "PBE0-D3(BJ)": 1.97, "r²SCAN-D4": 2.31, "B2GP-PLYP-D3(BJ)": 1.59, "CCSD(T)": 1.38}, "agreement": "They agree on its sign, and span 0.93 eV (62% of ωB97M-V's).", "of_which_eV": {"zero-point": -0.09, "spin–orbit": 0.0}, "dissociation_energy_of_TiH⁻_into_these_in_ωB97M-V_eV": 2.18}, {"ion pair": "e⁻ + TiH → Ti⁺ + H⁻ + e⁻", "eV": {"ωB97M-V": 8.11, "PBE0-D3(BJ)": 8.39, "r²SCAN-D4": 8.42, "B2GP-PLYP-D3(BJ)": 8.41, "CCSD(T)": 8.47}, "agreement": "They agree on its sign, and span 0.36 eV (4% of ωB97M-V's).", "of_which_eV": {"zero-point": -0.09, "spin–orbit": 0.0}}]}], "notes": ["In ωB97M-V the lowest dissociative ionisation here is e⁻ + TiH → Ti⁺ + H + 2 e⁻, at 8.87 eV. It's the lowest in the other methods too.", "In ωB97M-V the lowest dissociative attachment here is e⁻ + TiH → Ti + H⁻, at 1.51 eV. Another is lower in r²SCAN-D4."]}, "structures": [{"species": "TiH", "spin": "quartet", "⟨S²⟩_in_ωB97M-V": 3.76, "spins_relaxed": ["doublet", "quartet"], "electronic_energies_of_other_low_spins_over_this_one_eV": {"doublet": {"ωB97M-V": 0.35, "PBE0-D3(BJ)": 0.57, "r²SCAN-D4": 0.59, "B2GP-PLYP-D3(BJ)": 0.38, "note": "This is a mixture of spins (⟨S²⟩ is 1.75 in ωB97M-V), so the pure doublet's gap may differ much."}}, "in_ωB97X-D3(BJ)": {"parts": [{"part": "Ti", "count": 1, "Hirshfeld_charge_e": 0.22, "Hirshfeld_spin": 2.98}, {"part": "H", "count": 1, "distances_Å": {"Ti–H": 1.775}, "Hirshfeld_charge_e": -0.22, "Hirshfeld_spin": 0.02}], "zero_point_energy_eV": 0.092, "harmonic_wavenumbers_cm⁻¹": "1491", "atoms_Å": "Ti 0.000 0.000 0.000; H 0.461 0.566 1.617"}}, {"species": "TiH⁺", "spin": "triplet", "⟨S²⟩_in_ωB97M-V": 2.01, "spins_relaxed": ["singlet", "triplet", "quintet"], "electronic_energies_of_other_low_spins_over_this_one_eV": {"singlet": {"ωB97M-V": 0.48, "PBE0-D3(BJ)": 0.52, "r²SCAN-D4": 0.63, "B2GP-PLYP-D3(BJ)": 0.54, "note": "This is a mixture of spins (⟨S²⟩ is 1.00 in ωB97M-V), so the pure singlet's gap may differ much. It's probably about twice as large."}}, "starts_relaxed": {"by DFT": 9}, "in_ωB97X-D3(BJ)": {"parts": [{"part": "Ti", "count": 1, "Hirshfeld_charge_e": 1.13, "Hirshfeld_spin": 2.01}, {"part": "H", "count": 1, "distances_Å": {"Ti–H": 1.697}, "Hirshfeld_charge_e": -0.13, "Hirshfeld_spin": -0.01}], "zero_point_energy_eV": 0.108, "harmonic_wavenumbers_cm⁻¹": "1748", "atoms_Å": "Ti 0.000 0.000 0.000; H 0.494 0.544 1.530"}}, {"species": "TiH⁻", "spin": "triplet", "⟨S²⟩_in_ωB97M-V": 2.04, "spins_relaxed": ["singlet", "triplet", "quintet"], "electronic_energies_of_other_low_spins_over_this_one_eV": {"singlet": {"ωB97M-V": 0.43, "PBE0-D3(BJ)": 0.5, "r²SCAN-D4": 0.57, "B2GP-PLYP-D3(BJ)": 0.54, "note": "This is a mixture of spins (⟨S²⟩ is 1.01 in ωB97M-V), so the pure singlet's gap may differ much. It's probably about twice as large."}}, "starts_relaxed": {"by DFT": 9}, "in_ωB97X-D3(BJ)": {"parts": [{"part": "Ti", "count": 1, "Hirshfeld_charge_e": -0.7, "Hirshfeld_spin": 2.0}, {"part": "H", "count": 1, "distances_Å": {"Ti–H": 1.869}, "Hirshfeld_charge_e": -0.29, "Hirshfeld_spin": 0.0}], "zero_point_energy_eV": 0.081, "harmonic_wavenumbers_cm⁻¹": "1304", "atoms_Å": "Ti 0.000 0.000 0.000; H 0.544 0.599 1.685"}}], "notes_on_the_results": {"doubts": ["ωB97M-V is 0.36 eV from CCSD(T) for e⁻ + TiH → Ti⁺ + H⁻ + e⁻, so the main value is unsure.", "The methods disagree on the spin of Ti: the quintet is lower in r²SCAN-D4, by up to 0.37 eV. The relaxed Ti is taken as the triplet in every method."]}, "run_times": ["ωB97X-D3(BJ) relaxations of a neutral species, with its vibrations, and its single points in four functionals and with spin–orbit coupling, and its ions at that structure, its Hartree–Fock orbitals and its dipole in small fields, in PySCF, 3 runs (1 to 2 atoms): 6 to 298 s each on 4 vCPUs (AMD EPYC).", "CCSD(T) in a quadruple-zeta basis, in PySCF, 9 runs (1 to 2 atoms): 4 to 33 s each on 4 vCPUs (AMD EPYC).", "ωB97X-D3(BJ) relaxations of a cation, with its vibrations, and its single points in four functionals and with spin–orbit coupling, in PySCF, 3 runs (1 to 2 atoms): 4 to 80 s each on 4 vCPUs (AMD EPYC).", "ωB97X-D3(BJ) relaxations of an anion, with its vibrations, and its single points in four functionals and with spin–orbit coupling, in PySCF, 3 runs (1 to 2 atoms): 4 to 145 s each on 4 vCPUs (AMD EPYC)."]}